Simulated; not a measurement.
{"formula": "HoVO4", "space_group": "I4_1/amd", "property": "band gap", "method": {"name": "HSE06, without phonons or spin–orbit coupling", "program": "our DFT code"}, "notes": ["Real 4f levels can lie within the gap, and absorb light below it.", "The remaining notes are on the crystal's structure and ground state.", "Ho is calculated as trivalent, with its 4f electrons held in the core, so their moment and levels are left out. Its PAW file is pslibrary's, regenerated with an added f projector that was set by agreement with VASP."], "caution": "The crystal's structure or ground state is in some doubt; see the notes after the results.", "values": {"band_gap_eV": 4.48, "gap_type": "direct", "valence_top_at": "Γ", "conduction_bottom_at": "Γ", "least_direct_gap_eV": 4.48}, "measured": ["Measured: band gap 3.79 eV (optical absorption)."], "structure": {"origin_choice": 2, "cell": {"a": 7.09, "c": 6.25}, "sites": [["Ho", "4a", 0, 0.75, 0.125], ["V", "4b", 0, 0.25, 0.375], ["O", "16h", 0, 0.0653, 0.2001]], "relaxed_in": "r²SCAN", "starting_structure": "a measured one from the Crystallography Open Database"}, "ground_state": {"method": "r²SCAN", "program": "our DFT code", "energy_above_hull_meV_per_atom": 0, "band_gap_eV": 3.33, "magnetic_order_without_4f_moments": "none"}, "notes_on_the_results": {"notes": ["The remaining notes are on the crystal's structure and ground state.", "Only estimates put some other structures of this formula higher, so one may still be lower. They rest partly on a stored DFT result in our DFT code's r²SCAN+rVV10, shifted by a fit to the scale of our DFT code's r²SCAN, and partly on structures that a learned potential relaxed, and DFT didn't."], "on_the_method": {"known_error": "In our tests on 35 oxides of early transition metals to which it gave over 4 eV, HSE06's gap was always wider than the measured one, mostly an edge of absorption, by 1.0 eV on average."}}, "run_times": {"this_property": ["Our DFT code, HSE06 single point with band energies (12 atoms, 32 k-points, bands at 1 k-point): 22 s on 16 vCPUs (Intel Xeon)."]}}